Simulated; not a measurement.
{"formula": "AgGa3Al12", "space_group": "P4/mmm", "property": "orbital make-up of the electronic states", "method": {"name": "r²SCAN, with Löwdin's projections of the states", "program": "our DFT code", "known_error": "In our tests on 61 crystals, our DFT code and VASP agreed within 0.05 eV on a centre and 1 point on a share nine times in ten, but another choice of orbitals often changes a share by 10 to 60% of itself, and typically moves a centre by 0.1 eV, or by 0.3 for an early metal's d and 0.7 for a metal's p."}, "notes": ["Our DFT code projects the states on free atoms' orbitals, made orthogonal by Löwdin's method, and our own script averages over energy, so counts and shares are approximate.", "A shell's centre is the mean energy of the middle 80% of its filled states, over all its element's atoms, and its marks are the means around their 10% and 90% points. Its count includes its share of the bonds, so a formally empty shell has one too.", "Energies are from the Fermi level, and states are counted down to −12 eV, or −17 for Ga 4s, Ga 4p and Al 3p. A shell may have gaps between its marks, so its centre is a mean and needn't be a level. Weight in a distant band can pull a mark far out, and the centre too.", "Densities of states are of both spins, and are converged to about 5%, except beside narrow peaks and in dips. Those at the Fermi level are averaged over about 0.1 eV, so beside a steep edge they take in its tail.", "The rest of the states lies in shells that aren't named, such as most elements' outer s, or in no orbital, as between the atoms. Most metals' empty p shells aren't projected on, so their neighbours' counts and shares take in part of that weight."], "values": {"filled_shells": {"Ag 4d": {"electrons_per_atom": 9.7, "centre_eV": -5.93, "lower_mark_eV": -6.9, "upper_mark_eV": -4.4}, "Ga 4s": {"electrons_per_atom": 1.2, "centre_eV": -5.65, "lower_mark_eV": -10.4, "upper_mark_eV": -1.1}, "Ga 4p": {"electrons_per_atom": 2.1, "centre_eV": -4.41, "lower_mark_eV": -8.9, "upper_mark_eV": -0.7}, "Al 3p": {"electrons_per_atom": 2.0, "centre_eV": -4.44, "lower_mark_eV": -9.1, "upper_mark_eV": -0.8}}, "states_at_the_fermi_level_per_eV_per_atom": 0.36, "mean_states_per_eV_per_atom_in_ranges_from_the_fermi_level": {"−1.5 to 0 eV": 0.37, "−0.3 to 0 eV": 0.36, "0 to 0.3 eV": 0.4, "0 to 1.5 eV": 0.41}, "shares_at_the_fermi_level_percent": {"Al 3p": 53, "Ga 4p": 15, "Ga 4s": 5, "Ag 4d": 1, "the rest": 26}, "states_at_the_fermi_level_per_eV_per_atom_of_its_element": {"Ag 4d": 0.067, "Ga 4s": 0.087, "Ga 4p": 0.29, "Al 3p": 0.26}}, "structure": {"cell": {"a": 4.919, "c": 11.04}, "sites": [["Ag", "1a", 0, 0, 0], ["Ga", "1b", 0, 0, 0.5], ["Ga", "2g", 0, 0, 0.2508], ["Al", "1c", 0.5, 0.5, 0], ["Al", "1d", 0.5, 0.5, 0.5], ["Al", "2h", 0.5, 0.5, 0.2493], ["Al", "4i", 0, 0.5, 0.1255], ["Al", "4i", 0, 0.5, 0.3742]], "relaxed_in": "r²SCAN", "starting_structure": "a calculated one from the Alexandria database"}, "ground_state": {"method": "r²SCAN", "program": "our DFT code", "energy_above_hull_meV_per_atom": 129, "magnetic_order": "none"}, "notes_on_the_results": {"notes": ["Within 1.5 eV of the Fermi level the density of states, per eV and atom and averaged over about 0.1 eV, is highest (0.46) at +1.25 eV. Within 1.5 eV of the Fermi level it is lowest (0.32) at −1.25 eV."]}, "run_times": {"this_property": ["Our DFT code, r²SCAN single point with density of states (16 atoms, 196 k-points, 1,176-point k-mesh for the density of states): 34 s on 16 vCPUs (Intel Xeon)."]}}